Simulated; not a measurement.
{"formula": "Ba2CrUS6", "space_group": "C2/m", "property": "band gap", "method": {"name": "HSE06, without phonons or spin–orbit coupling", "program": "dft", "known_error": "We have no test on such magnets, and in our tests on four magnetic dioxides of actinides HSE06 missed the measured gap by 0.3 eV on average."}, "notes": ["Whether the gap is direct is judged in the zone of the magnetic cell, which is twice as large as the crystal's primitive cell and folds its bands.", "HSE06 can open a false gap in a magnetic chalcogenide, pnictide or intermetallic compound of V, Cr, Fe, Co or Ni that is really a metal, or make a real gap far too wide: in one of our tests three times the measured one.", "Spin–orbit coupling, which is left out, splits a partly filled f shell, and may change this gap markedly.", "The remaining notes are on the crystal's structure and ground state.", "A partly filled 5f shell has several states in r²SCAN, and a calculation can end in one that is up to 0.1 eV per atom above the lowest, with another gap and another ranking of the magnetic orders.", "The ground state's moments on uranium are the spins alone, without the orbital moments that spin–orbit coupling brings. The real moments on uranium, and their order, may be quite different, or they may vanish.", "r²SCAN puts the filled 5f levels of uranium too high and the empty ones too low, so the real gap may be much wider than r²SCAN's.", "r²SCAN can choose the wrong magnetic order, or give one to a crystal that really has none."], "structure": {"cell": {"a": 12.103, "b": 6.956, "c": 7.084, "beta": 125.58}, "sites": [["Ba", "4i", 0.2522, 0, 0.7552], ["Cr", "2a", 0, 0, 0], ["U", "2d", 0, 0.5, 0.5], ["S", "4i", 0.2406, 0, 0.2958], ["S", "8j", 0.0289, 0.2412, 0.7881]], "relaxed_in": "r²SCAN", "starting_structure": "a calculated one from the Alexandria database"}, "values": {"band_gap_eV": 1.68, "gap_type": "direct", "least_direct_gap_eV": 1.68, "band_gap_with_spin_orbit_eV": null}, "ground_state": {"method": "r²SCAN", "program": "dft", "energy_above_hull_meV_per_atom": 0, "band_gap_eV": 1.02, "band_gap_with_spin_orbit_eV": 0.95, "magnetic_order": "antiferromagnetic"}, "notes_on_the_results": {"notes": ["HSE06 with spin–orbit coupling isn't set up here for magnets. The change that the coupling makes in r²SCAN would leave a gap of 1.61 eV, but what it does to this partly filled shell there needn't hold in HSE06."]}, "run_times": {"this_property": ["HSE06 single point with band energies, 2 runs (20 atoms, 18 k-points, bands at 9 k-points, spin-polarised): 11 to 15 min each on 16 vCPUs.", "PBEsol+U single point, 2 runs (20 atoms, 8 k-points, spin-polarised): 40 to 53 s each on 4 vCPUs (Intel Xeon).", "PBEsol+U search for the lowest filling of the orbitals (20 atoms, 8 k-points, spin-polarised, light settings): 66 s on 4 vCPUs (Intel Xeon).", "Together these used 7.1 vCPU-hours."]}}